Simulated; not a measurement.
{"formula": "VFe6Al", "space_group": "P4/mmm", "property": "Bader charges", "method": {"name": "r²SCAN, with Bader's analysis of the density", "program": "our DFT code", "known_error": "In our tests on over 100 crystals, our DFT code's and VASP's mean charges of an element differed by 0.01 e in the median, and by about 0.3 e at most, in perchlorates, where our DFT code's match a calculation with all the electrons."}, "notes": ["Sites are numbered by element in the order of the structure's list, and are given only where an element's atoms differ by 0.05 e or more.", "A Bader charge is not an oxidation state: in a salt it's usually smaller, and in an alloy it also counts how the atoms share the space.", "Our own script averages the atoms' charges, and gives any maximum of the density on a bond between two like atoms of a non-metal or metalloid to those atoms.", "Electrons between the atoms, as in an electride, count as an atom's unless the density has a maximum there.", "The remaining notes are on the crystal's structure and ground state.", "r²SCAN puts the magnetic metals Cr, Fe and Co too low in energy beside many of their compounds, so one that has been made can seem unstable, most of all where that element is among its competing phases.", "r²SCAN can give a metal moments that are too large, or that the real one lacks, and can choose the wrong order."], "structure": {"cell": {"a": 4.115, "c": 5.728}, "sites": [["V", "1a", 0, 0, 0], ["Fe", "1b", 0, 0, 0.5], ["Fe", "1c", 0.5, 0.5, 0], ["Fe", "4i", 0, 0.5, 0.245], ["Al", "1d", 0.5, 0.5, 0.5]], "relaxed_in": "r²SCAN", "starting_structure": "a calculated one from the Open Quantum Materials Database"}, "values": {"mean_charges_e": {"V": 0.89, "Fe": -0.37, "Al": 1.36}, "charges_of_unlike_sites_e": {"Fe1": -0.14, "Fe2": -0.17, "Fe3": -0.48}, "mean_basin_volumes_Å3": {"V": 10.1, "Fe": 13.2, "Al": 7.8}}, "ground_state": {"method": "r²SCAN", "program": "our DFT code", "energy_above_hull_meV_per_atom": 16, "magnetic_order": "ferrimagnetic"}, "run_times": {"this_property": ["Our DFT code, r²SCAN single point with Bader charges (8 atoms, 864 k-points, spin-polarised): 89 s on 4 vCPUs (AMD EPYC)."]}}